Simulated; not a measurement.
{"formula": "CoPt5Zn4", "space_group": "P4/mmm", "property": "magnetocrystalline anisotropy and orbital moments", "method": {"name": "r²SCAN with spin–orbit coupling, by second variation with a local stand-in for r²SCAN's exchange–correlation kernel in the spins' response", "program": "dft", "known_error": "On 20 ferromagnetic metals in our tests, given their measured structures and orders, it had the measured easy direction for 15 and the anisotropy constant within a factor of two for 10, but another order can reverse its sign."}, "notes": ["These values belong to the calculated collinear order, which may well not be the real one, and another order would have others.", "Orbital moments are means over a site's atoms, within atomic spheres, in second variation, and positive where parallel to the atom's spin.", "The finest k-mesh has 13,689 points, with 86 empty bands and a smearing of 0.1 eV.", "The anisotropy is for 0 K, and includes the dipolar energy. We haven't tested the orbital moments against measurements.", "An element's sites are numbered as they come in the structure.", "The remaining notes are on the crystal's structure and ground state.", "r²SCAN puts the magnetic metals Cr, Fe and Co too low in energy beside many of their compounds, so one that has been made can seem unstable, most of all where that element is among its competing phases.", "r²SCAN can give a metal moments that are too large, or that the real one lacks, and can choose the wrong order."], "caution": "Some of these results are doubtful; see the notes after them.", "structure": {"cell": {"a": 2.816, "c": 17.664}, "sites": [["Co", "1a", 0, 0, 0], ["Pt", "1d", 0.5, 0.5, 0.5], ["Pt", "2h", 0.5, 0.5, 0.0982], ["Pt", "2h", 0.5, 0.5, 0.2995], ["Zn", "2g", 0, 0, 0.1989], ["Zn", "2g", 0, 0, 0.3997]], "relaxed_in": "r²SCAN", "starting_structure": "a calculated one from the Alexandria database"}, "values": {"anisotropy_constant_MJ_per_m3": -0.75, "anisotropy_energy_meV_per_magnetic_atom": -0.66, "easy_plane_at_right_angles_to": "c", "direction_is_clear_of_the_k_point_error": true, "field_that_turns_it_out_of_the_plane_T": 9.0, "spin_magnetisation_T": 0.21, "orbital_moments_μB": {"spins along c": {"Co": 0.11, "Pt2": 0.042}, "spins along a": {"Co": 0.039, "Pt2": 0.044}}}, "ground_state": {"method": "r²SCAN", "program": "dft", "energy_above_hull_meV_per_atom": 11, "magnetic_order": "ferromagnetic", "kind_of_order_is_decided_in_this_method": false}, "notes_on_the_results": {"notes": ["Spin–orbit coupling is added to the collinear state by second variation. In r²SCAN the spin moments within atomic spheres are Co 2.24, Pt2 0.21 μB.", "The spins lie in the plane at right angles to c. Along c they cost 0.66 meV per magnetic atom more, so K = −0.75 MJ/m³, to within about 0.13 from the k-points and their smearing.", "In meV per magnetic atom, the energy along a less that along c is made of −0.57 from spin–orbit coupling in second variation and −0.09 from the dipolar fields of every atom's moment (without a sample's shape). Half the change in each element's spin–orbit energy is Co +1.08, Pt −1.85, Zn +0.04. That splits what two elements cause together equally between them, and would add up to the first part if second order were exact.", "As a magnet it has no easy axis, and so no magnetic hardness.", "The elements' parts nearly cancel, so second variation may be far off a self-consistent result.", "The remaining notes are on the crystal's structure and ground state.", "The magnetic order is undecided, since the lowest states are too close to rank with confidence."]}, "run_times": {"this_property": ["r²SCAN single point with force-theorem magnetic anisotropy, 3 runs (10 atoms, 507 k-points, spin-polarised): from 43 s to 6.3 min (13,689-point k-mesh for the non-self-consistent bands) on 16 vCPUs, summing to 10 min.", "pymatgen, Ewald sums of magnetic dipoles: 1 s on 4 vCPUs (AMD EPYC).", "Together these used 2.7 vCPU-hours."]}}